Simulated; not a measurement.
{"formula": "YS", "space_group": "Fm-3m", "property": "the elastic constants, and the bulk, shear and Young's moduli, in a hybrid", "method": {"name": "small strains in a hybrid, starting from the crystal as relaxed in HSEsol", "program": "dft", "run_in": "HSEsol", "as_run": ["The DFT code strained the relaxed crystal in HSEsol. Its stresses are corrected for a coarse k-mesh by runs of r²SCAN. r²SCAN has next to no gap there, so that correction is rough."], "in_general": "The crystal is strained slightly along each independent direction, in the hybrid that relaxed it and its own magnetic order. Each cell's atoms are relaxed on a coarse k-mesh, and r²SCAN's change of stress on a fine one corrects for that, except in a magnetic or correlated insulator, or where a strain nearly closes r²SCAN's gap. The moduli are Hill's means at 0 K. The DFT code relaxes the crystal and each strained cell's atoms, and gives the stresses. Our own scripts combine them and fit the constants."}, "caution": "Some of these results are doubtful; see the notes after them.", "structure": {"cell": {"a": 5.458}, "sites": [["Y", "4a", 0, 0, 0], ["S", "4b", 0.5, 0.5, 0.5]], "relaxed_in": "HSEsol", "starting_structure": "a measured one from the Crystallography Open Database"}, "values": {"bulk_modulus_in_GPa": 108, "shear_modulus_in_GPa": 50, "Young's_modulus_in_GPa": 131}, "notes_on_the_results": {"notes": ["The DFT code strained the relaxed crystal in HSEsol. Its stresses are corrected for a coarse k-mesh by runs of r²SCAN. r²SCAN has next to no gap there, so that correction is rough.", "Elastic constants in GPa (atoms relaxed under strains of about 2%): C₁₁ = 265, C₁₂ = 30.0, C₄₄ = 26.1.", "A polycrystal, by Hill's mean: bulk modulus 108 GPa, shear modulus 50.2 GPa, Young's modulus 131 GPa, Poisson's ratio 0.30. The crystal is so anisotropic that the mean is only a rough guide, since Reuss's and Voigt's bounds put the shear modulus between 37.8 and 62.6 GPa.", "With 1,331 k-points on the coarse mesh in place of 1,000, the bulk and shear moduli are 108 and 51.4 GPa, and single strains' stiffnesses move by up to 4%.", "Held at the hybrid's lattice and not its own, and with its atoms relaxed, r²SCAN gives a bulk modulus of 117 GPa and a shear modulus of 52.9 GPa."], "on_the_method": {"caveats": ["With 1,331 k-points on the coarse mesh in place of 1,000, the bulk and shear moduli are 108 and 51.4 GPa, and single strains' stiffnesses move by up to 4%."]}}, "run_times": {"this_calculation": ["r²SCAN relaxation in a fixed cell for the elastic constants (2 atoms, 21×21×21 k-mesh, 1 step): 4 s on 4 vCPUs (Intel Xeon).", "r²SCAN relaxation in a fixed cell for the elastic constants, 2 runs (2 atoms, 21×21×21 k-mesh, 1 step): 6 to 9 s each on 16 vCPUs (Intel Xeon).", "HSEsol relaxation in a fixed cell for the elastic constants, 2 runs (2 atoms, 10×10×10 k-mesh, 1 step): 27 to 32 s each on 16 vCPUs (Intel Xeon).", "r²SCAN single point for the elastic constants, 6 runs (2 atoms): from 2 s (10×10×10 k-mesh) to 11 s (21×21×21 k-mesh) on 4 vCPUs, summing to 34 s.", "HSEsol single point for the elastic constants, 2 runs (2 atoms, 11×11×11 k-mesh): 25 s each on 16 vCPUs (AMD EPYC).", "Together these used 36 vCPU-minutes."]}}